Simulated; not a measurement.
{"formula": "K2Pr2IrO7", "space_group": "R-3c", "property": "Bader charges", "method": {"name": "r²SCAN, with Bader's analysis of the density", "program": "our DFT code", "known_error": "In our tests on ten compounds of lanthanides with 4f in the core, our DFT code's charge on the lanthanide was 0.03 to 0.08 e higher than VASP's, and no other element's differed by more."}, "notes": ["Sites are numbered by element in the order of the structure's list, and are given only where an element's atoms differ by 0.05 e or more.", "A Bader charge is not an oxidation state: in a salt it's usually smaller, and in an alloy it also counts how the atoms share the space.", "Our own script averages the atoms' charges, and gives any maximum of the density on a bond between two like atoms of a non-metal or metalloid to those atoms.", "The values leave out spin–orbit coupling.", "The remaining notes are on the crystal's structure and ground state.", "Pr is calculated as trivalent, with its 4f electrons held in the core, so their moment and levels are left out. Its PAW file is pslibrary's, regenerated with an added f projector that was set by agreement with VASP.", "Pr's filled 4f level can really lie above the anions' bands, and narrow the gap greatly.", "With spin–orbit coupling a gap in r²SCAN is usually too narrow, so it needn't be nearer the real one than the gap without.", "The ground state's values with spin–orbit coupling are our DFT code's without it, plus the changes that VASP finds in r²SCAN, since our DFT code can't add it with our PAW files that hold 4f electrons in the core.", "The magnetic orders were compared without spin–orbit coupling, which is strong on Ir, and can change which is lowest.", "r²SCAN can choose the wrong magnetic order, or give one to a crystal that really has none."], "caution": "The crystal's structure or ground state is in some doubt; see the notes after the results.", "values": {"mean_charges_e": {"K": 0.85, "Pr": 2.2, "Ir": 2.22, "O": -1.19}, "charges_of_unlike_sites_e": {"O1": -1.39, "O2": -1.15}, "mean_basin_volumes_Å3": {"K": 17.8, "Pr": 17.4, "Ir": 10.3, "O": 14.1}}, "structure": {"cell": {"a": 5.691, "c": 38.412}, "sites": [["K", "12c", 0, 0, 0.0869], ["Pr", "12c", 0, 0, 0.191], ["Ir", "6b", 0, 0, 0], ["O", "6a", 0, 0, 0.25], ["O", "36f", 0.0142, 0.4357, 0.1939]], "relaxed_in": "r²SCAN", "starting_structure": "a guess, made by putting other elements into another crystal's structure, and relaxing or resizing it with learned potentials"}, "ground_state": {"method": "r²SCAN", "program": "our DFT code", "energy_above_hull_meV_per_atom": 0, "magnetic_order_without_4f_moments": "antiferromagnetic"}, "notes_on_the_results": {"notes": ["The remaining notes are on the crystal's structure and ground state.", "The ground state's band edges weren't searched for again with spin–orbit coupling, so its gap with that may be too wide.", "Without a U, the gap in r²SCAN of a compound with moments on an open d shell can be several times too narrow."]}, "run_times": {"this_property": ["Our DFT code, r²SCAN single point with Bader charges (48 atoms, 72 k-points, spin-polarised): 55 s on 16 vCPUs (AMD EPYC)."]}}